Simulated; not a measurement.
{"formula": "C12H8MnN4S2", "space_group": "C2/c", "property": "band gap and magnetic moments under pressure", "method": {"name": "r²SCAN+rVV10, from cells of slightly less and more volume with the shape and atoms relaxed, at 0 K", "program": "dft", "known_error": "In our tests of r²SCAN on nine mostly stiff crystals without moments, the gap's dE/d ln V was on average 1.0 eV from the measured one and its dE/dP 7 meV per GPa, though a soft crystal's error per GPa can be many times that, and those tests say nothing of a magnet's slopes."}, "notes": ["Its molecules, chains or layers are only weakly bound to one another, so the modulus, and any slope per GPa, is rough.", "The remaining notes are on the crystal's structure and ground state.", "Without a U, the gap in r²SCAN+rVV10 of a compound with moments on an open d shell can be several times too narrow.", "r²SCAN+rVV10 can choose the wrong magnetic order, or give one to a crystal that really has none."], "caution": "Some of these results are doubtful; see the notes after them.", "values": {"gap_slope_with_pressure_meV_per_GPa": -26.0, "gap_slope_with_log_volume_eV": 0.31, "least_direct_gap_slope_with_log_volume_eV": 0.23, "log_moment_slope_with_log_volume": 0.0, "hydrostatic_bulk_modulus_GPa": 11.8}, "structure": {"cell": {"a": 7.519, "b": 15.917, "c": 10.505, "beta": 91.04}, "sites": [["Mn", "4e", 0, 0.0904, 0.25], ["C", "8f", 0.0844, 0.2316, 0.889], ["C", "8f", 0.0877, 0.2792, 0.2198], ["C", "8f", 0.1592, 0.1531, 0.8697], ["C", "8f", 0.1749, 0.3527, 0.1849], ["C", "8f", 0.1801, 0.3019, 0.8536], ["C", "8f", 0.2001, 0.0302, 0.551], ["N", "8f", 0.1492, 0.0143, 0.1321], ["N", "8f", 0.1602, 0.2031, 0.1995], ["H", "8f", 0.0454, 0.2384, 0.569], ["H", "8f", 0.0895, 0.0966, 0.8963], ["H", "8f", 0.1155, 0.4138, 0.1993], ["H", "8f", 0.1289, 0.3648, 0.868], ["S", "8f", 0.2345, 0.4072, 0.5607]], "relaxed_in": "r²SCAN+rVV10", "starting_structure": "a measured one from the Crystallography Open Database"}, "ground_state": {"method": "r²SCAN+rVV10", "program": "dft", "energy_above_hull_meV_per_atom": 216, "band_gap_eV": 1.53, "magnetic_order": "antiferromagnetic"}, "notes_on_the_results": {"notes": ["With 2% less and more volume (steps of 0.02 in ln V), and the shape and atoms relaxed, in the same magnetic order, the pressure changes by +0.26 and −0.22 GPa, which is a bulk modulus of 11.8 GPa. Each 1% of volume changes a by 0.70%, b by 0.16% and c by 0.13%, and the angles too.", "The r²SCAN+rVV10 gap changes by −6 meV when squeezed and by +6 meV when stretched, so dE/d ln V is 0.31 eV and dE/dP is −26.0 meV per GPa.", "The least direct gap changes by −4 meV when squeezed and by +5 meV when stretched, so its dE/d ln V is 0.23 eV and its dE/dP is −19.4 meV per GPa.", "The integral of the spin density's size, which is 0.19 μB per atom, changes by −0.01% when squeezed and by 0.00% when stretched, so d ln m/d ln V is 0.00.", "A slope of under 1 eV in the volume is within the method's error, so even its sign is unsure."]}, "run_times": {"this_property": ["r²SCAN+rVV10 relaxation in a fixed cell, 9 runs (54 atoms, 60 k-points, spin-polarised): from 64 s (1 step) to 3.4 min (8 steps) on 16 vCPUs (AMD EPYC), summing to 19 min.", "r²SCAN+rVV10 single point with band energies, 3 runs (54 atoms, 60 k-points, spin-polarised): from 83 s to 91 s (both of those: bands at 54 k-points) on 16 vCPUs (AMD EPYC), summing to 4.4 min.", "Together these used 6.3 vCPU-hours."]}}